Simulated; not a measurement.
{"formula": "LaAlGe", "space_group": "P-6m2", "property": "relaxed structure and formation energy", "method": {"name": "r²SCAN", "program": "dft", "known_error": "On alloys and other crystals with few anions or none in our tests, it missed measured formation enthalpies by 0.05 eV per atom and volumes by 1.5% on average. Its competing phases and elements may have used any of our builds. Put on one zero, their energies agreed within 0.13 meV per atom in nine of ten, but about one magnetic run in fifty ended in another state."}, "notes": ["A learned potential took the relaxation's first steps, and DFT finished it. No distortion of lower symmetry was looked for, except any that an order of spins or orbitals brings, so the crystal may be unstable against one.", "The hull is built from a list of measured and predicted phases of these elements, in the same method. Most of those were relaxed by a learned potential and then loosely by DFT, which in a few left the potential's cell as it was.", "The states at the Fermi level are averaged over about 0.1 eV.", "The formation energy is relative to double hcp La, fcc Al and diamond Ge."], "values": {"formation_energy_eV_per_atom": -0.788, "energy_above_hull_meV_per_atom": 15, "cohesive_energy_eV_per_atom": 4.59, "band_gap_eV": 0.0, "states_at_fermi_level_per_eV_per_atom": 0.2, "unenhanced_sommerfeld_coefficient_mJ_per_K2_per_mol_of_atoms": 0.48, "density_g_per_cm3": 5.58, "volume_Å3_per_atom": 23.67, "magnetic_order": "none", "dimensions_of_bonding": 3, "is_polar": false, "nearest_neighbours_Å": {"Al–Ge": 2.48, "La–Al": 3.33}, "neighbours": {"La": "6 Al at 3.33 Å and 6 Ge at 3.33 Å", "Al": "3 Ge at 2.48 Å and 6 La at 3.33 Å", "Ge": "3 Al at 2.48 Å and 6 La at 3.33 Å"}, "lowest_mixture_of_other_formulas": [{"formula": "La3Al4Ge2", "space_group": "C2/m", "share_of_atoms": 0.6, "formation_energy_eV_per_atom": -0.709, "structure_is_from": "Alexandria"}, {"formula": "La2AlGe3", "space_group": "Pnma", "share_of_atoms": 0.4, "formation_energy_eV_per_atom": -0.782, "structure_is_by_analogy": true}], "energy_above_that_mixture_meV_per_atom": -50}, "measured": ["Measured on LaAlGe (I41md): Sommerfeld coefficient 0.31 mJ/(K² mol of atoms) (below 10 K, from the heat capacity, on a single crystal).", "Measured on LaAlGe (I41md): band gap 0 eV (a metal, no gap).", "Measured on LaAlGe (body-centred tetragonal, LaPtSi type, I41md): band gap 0 eV (metallic, no gap).", "Measured on LaAlGe (I41md): volume 23.23 Å³/atom (diffraction)."], "structure": {"cell": {"a": 4.288, "c": 4.46}, "sites": [["La", "1a", 0, 0, 0], ["Al", "1d", "1/3", "2/3", 0.5], ["Ge", "1f", "2/3", "1/3", 0.5]], "relaxed_in": "r²SCAN", "before_relaxation": {"source": "a calculated one from the Alexandria database", "space_group": "P-6m2", "cell": {"a": 4.327, "c": 4.376}, "sites": [["La", "1a", 0, 0, 0], ["Al", "1d", "1/3", "2/3", 0.5], ["Ge", "1f", "2/3", "1/3", 0.5]]}}, "notes_on_the_results": {"notes": ["The crystal lies 15 meV per atom above another structure of this formula, a measured one (COD 4343609) in space group I4_1md. That structure has a formation energy of −0.803 eV per atom and 23.5 Å³ per atom, and is listed with 6 atoms in its primitive cell. On its own mesh of k-points, that structure's gap is zero in r²SCAN.", "No lower state came from starting with parallel spins.", "It has no gap, as the valence and conduction bands overlap, by at least 0.64 eV."]}, "run_times": {"relaxation_and_ground_state": ["The learned potential PET-MAD, first guess at the structure, which DFT may not use (3 atoms): 10 s on 4 vCPUs (Intel Xeon).", "r²SCAN single point, 4 runs (3 atoms): from 6 s (8×8×8 k-mesh, light settings) to 9 s (8×8×8 k-mesh, spin-polarised, light settings) on 4 vCPUs (AMD EPYC), summing to 30 s.", "r²SCAN relaxation (3 atoms, 9×9×9 k-mesh, 4 steps): 9 s on 4 vCPUs (AMD EPYC).", "r²SCAN relaxation (3 atoms, 3,840 k-points, 4 steps): 9 s on 16 vCPUs (AMD EPYC).", "r²SCAN single point with band energies, 4 runs (3 atoms, 9×9×9 k-mesh): from 6 s (bands at 14 k-points) to 15 s (bands at 747 k-points) on 4 vCPUs (AMD EPYC), summing to 36 s.", "Together these used 8.1 vCPU-minutes."]}}